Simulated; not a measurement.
{"formula": "C4H10SeSn", "space_group": "P2_1/c", "property": "Mössbauer parameters", "of": {"nucleus": "119Sn"}, "method": {"name": "r²SCAN+rVV10", "program": "dft", "known_error": "In our tests its isomer shifts missed 27 measured ones by 0.12 mm/s on average, and its splittings were typically a quarter off, and too large for tin(II)."}, "notes": ["The parameters are for atoms at rest. Velocities are for the γ ray of 23.87 keV. The splitting has the sign of eQVzz, for the excited level's tabulated quadrupole moment Q of −132 mb (Stone, IAEA, INDC(NDS)-0833, 2021).", "The isomer shift is against CaSnO₃ or SnO₂, from the density at the nucleus by a straight line that is fitted to the measured shifts of 27 sites. How well it ranks similar crystals hasn't been tested.", "Spin–orbit coupling is left out, which can move the gradients at and beside Sn. In our tests it moved some heavy elements' by next to nothing, and Bi's in Bi₂Se₃ by over half.", "Where the asymmetry is near 1, the signs and Vzz's axis say little.", "The remaining notes are on the crystal's structure and ground state.", "In a crystal of molecules, the gap in r²SCAN+rVV10 was typically 35 to 45% narrower than by G₀W₀ in our tests."], "structure": {"cell": {"a": 9.046, "b": 11.077, "c": 6.801, "beta": 83.99}, "sites": [["Sn", "4e", 0.236, 0.0219, 0.1798], ["C", "4e", 0.0045, 0.0748, 0.2198], ["C", "4e", 0.2759, 0.6532, 0.8003], ["C", "4e", 0.2925, 0.0091, 0.8584], ["C", "4e", 0.3705, 0.1617, 0.2904], ["H", "4e", -0.0133, 0.1473, 0.328], ["H", "4e", 0.0223, 0.6082, 0.4237], ["H", "4e", 0.1711, 0.7019, 0.83], ["H", "4e", 0.3262, 0.6428, 0.9381], ["H", "4e", 0.2965, 0.2285, 0.3661], ["H", "4e", 0.3237, 0.583, 0.315], ["H", "4e", 0.3498, 0.7049, 0.6949], ["H", "4e", 0.386, 0.0687, 0.8119], ["H", "4e", 0.4403, 0.2051, 0.1702], ["H", "4e", 0.4403, 0.123, 0.3957], ["Se", "4e", 0.131, 0.0585, 0.7049]], "relaxed_in": "r²SCAN+rVV10", "starting_structure": "a measured one from the Crystallography Open Database"}, "values": {"sites": {"Sn": {"isomer_shift_mm_per_s": 1.27, "quadrupole_splitting_mm_per_s": -0.59, "Vzz_1e21_V_per_m2": 6.41, "asymmetry": 0.84, "Vzz_axis": "at 77° to its shortest bond (to C)"}}}, "ground_state": {"method": "r²SCAN+rVV10", "program": "dft", "energy_above_hull_meV_per_atom": 240, "magnetic_order": "none"}, "notes_on_the_results": {"notes": ["By Löwdin's projections, Sn's valence shell holds 1.06 s and 1.86 p electrons, of which the p orbital along the axis of Vzz holds 0.62 electrons, and the two across it 0.62 each on average. These counts move charge from anions to cations, so they compare only between sites with like neighbours, and to about 0.03 electron. In our tests an imbalance of under 0.2 electron followed the gradient poorly. In a few test crystals an s electron was worth about +3.6 mm/s of shift, and a p electron −0.4.", "The remaining notes are on the crystal's structure and ground state.", "Its volume ends 5% smaller than in the measured structure from which it began. The calculation leaves out thermal and zero-point expansion."]}, "run_times": {"this_property": ["r²SCAN+rVV10 single point with electric field gradients (64 atoms, 60 k-points): 17 s on 16 vCPUs (AMD EPYC).", "r²SCAN+rVV10 single point (64 atoms, 60 k-points): 25 s on 16 vCPUs (AMD EPYC).", "Together these used 11 vCPU-minutes."]}}